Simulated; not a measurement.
{"formula": "K3Ta2AsS11", "space_group": "Cc", "property": "the gap, split-off energies, and Rashba and valley splittings of an insulator", "method": {"name": "a study of the band edges with spin–orbit coupling, starting from the crystal as relaxed in r²SCAN", "program": "dft", "settings": {"functional": "r2SCAN"}, "run_in": "r²SCAN with spin–orbit coupling", "as_run": ["The DFT code calculated the crystal again in r²SCAN with spin–orbit coupling, self-consistently and with no atom moved."], "in_general": "The DFT code finds the band edges self-consistently with spin–orbit coupling, on the ground state's structure. A Rashba or other linear coefficient is half the slope at which the spins' branches part, from where time reversal joins them. In r²SCAN, split-off energies lie typically 5% under the measurements in Carrier and Wei (arXiv:cond-mat/0403409). One giant Rashba splitting matches Sakano's photoemission (arXiv:1205.3005). The gaps are too narrow. The DFT code gives the levels and spins. Our own scripts take their differences and slopes, and take the crystal field out of a split-off energy by Hopfield's model."}, "notes": ["The DFT code calculated the crystal again in r²SCAN with spin–orbit coupling, self-consistently and with no atom moved."], "structure": {"cell": {"a": 14.444, "b": 12.679, "c": 9.607, "beta": 99.81}, "sites": [["K", "4a", 0, 0.0661, 0], ["K", "4a", 0.1236, 0.413, 0.7592], ["K", "4a", 0.2455, 0.0709, 0.6598], ["Ta", "4a", 0.1998, 0.23, 0.2801], ["Ta", "4a", 0.3892, 0.2914, 0.098], ["As", "4a", 0.4626, 0.1496, 0.8344], ["S", "4a", 0.0368, 0.1667, 0.6865], ["S", "4a", 0.0974, 0.3024, 0.0721], ["S", "4a", 0.1176, 0.3488, 0.4263], ["S", "4a", 0.1327, 0.0803, 0.3324], ["S", "4a", 0.2048, 0.2047, 0.0263], ["S", "4a", 0.3028, 0.4562, 0.0386], ["S", "4a", 0.3077, 0.4066, 0.2444], ["S", "4a", 0.3315, 0.2506, 0.4795], ["S", "4a", 0.3668, 0.1666, 0.3103], ["S", "4a", 0.4001, 0.3104, 0.844], ["S", "4a", 0.4066, 0.0993, 0.0324]], "relaxed_in": "r²SCAN", "starting_structure": "a measured one from the Crystallography Open Database"}, "values": {"band_gap_with_spin–orbit_coupling_in_r²SCAN_in_eV": 2.11, "split-off_energy_of_the_valence_edge_in_r²SCAN_in_eV": null, "spin_splitting_at_the_valence_edge_in_r²SCAN_in_meV": 0, "linear_coefficient_of_the_valence_edge's_spin_splitting_in_r²SCAN_in_eV_Å": 0.02, "share_of_Rashba's_pattern_in_the_valence_edge's_spins_in_r²SCAN_in_%": 0, "share_of_the_valence_edge's_spins_on_one_axis_in_r²SCAN_in_%": null, "overall_share_of_the_valence_edge's_spins_on_one_axis_in_r²SCAN_in_%": null, "split-off_energy_of_the_conduction_edge_in_r²SCAN_in_eV": null, "spin_splitting_at_the_conduction_edge_in_r²SCAN_in_meV": 19, "linear_coefficient_of_the_conduction_edge's_spin_splitting_in_r²SCAN_in_eV_Å": null, "share_of_Rashba's_pattern_in_the_conduction_edge's_spins_in_r²SCAN_in_%": null, "share_of_the_conduction_edge's_spins_on_one_axis_in_r²SCAN_in_%": null, "overall_share_of_the_conduction_edge's_spins_on_one_axis_in_r²SCAN_in_%": null, "valley_splitting_of_the_valence_edge_in_r²SCAN_in_meV": 0}, "notes_on_the_results": {"notes": ["Band gap with the coupling: 2.11 eV, indirect, from the zone-boundary point k = (1, 0, 0) to a point near k = (0.83, 0, −0.58), against 2.13 eV without it. At the conduction edge's k-point the direct gap is only 78 meV wider. Here k is in the reciprocal axes of the conventional cell.", "Without the coupling, neither edge is a threefold level that lies clear of the other bands, so no split-off energy is given.", "Spins at the valence edge: the band's two branches lie within 1 meV of each other. Near the zone-boundary point k = (1, 0, 0) they have no splitting that is linear in k, or one with a coefficient under 0.05 eV Å. The fit gives about 0.018, which is too small for this tool to resolve.", "Spins at the conduction edge: the band's two branches lie 19 meV apart. The edge lies 0.099 Å⁻¹ from the zone-boundary point k = (1, 0, −0.5), where time reversal makes them meet, and 16 meV lower than the band there. The mean of the two branches is lower at the edge too, and without the coupling the edge already lies 0.09 Å⁻¹ from that point. So it has been moved by something besides the splitting, and no linear coefficient describes it. Close to that point the band's branches part by 2αk, with α of 0.37 eV Å roughly along [1 0 1], 0.05 roughly along [1 0 −3], and next to nothing at right angles to both, which doesn't count as the edge's."]}, "run_times": {"this_calculation": ["r²SCAN+SOC single point with band energies (34 atoms, 12 k-points, with a search for the band edges over many further k-points): 4.6 min on 16 vCPUs (AMD EPYC)."]}}